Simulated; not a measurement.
{"formula": "Ca2Ni3Si2", "space_group": "C2/m", "property": "optical response and colour of a metal", "method": {"name": "r²SCAN", "program": "dft", "known_error": "In our tests on 21 metals, its reflectance near 633 nm missed the measured one by 4 percentage points in the median, but by 19 to 28 in copper, TiN and AuAl₂, and in an earlier test by 38 in VN."}, "notes": ["The spectrum is that of independent particles, without local fields or spin–orbit coupling. The free electrons' damping isn't calculated, but taken as 0.1 eV. The transitions between bands are smeared by 0.1 eV, and their lifetimes, which would smooth peaks and dips, are left out.", "A reflectance is a flat surface's at normal incidence, and the colour is that of its mirror reflection in daylight. They and ε are means over polarisations. The film is free-standing and has that mean ε, and the sunlight is AM1.5G. The sphere is far smaller than the wavelength, and a value for a range is a mean over photon energy.", "The lowest plasmon is taken as the first energy at which ε₁ rises through zero with an ε₂ under 2, or under 5 if that zero is sharp. The strongest peak of energy loss can lie far higher. Over 8 eV ε₁ often grazes zero, so the plasmon can be many eV wide, and another zero could have counted. Its energy hasn't been tested against measurement."], "values": {"unscreened_plasma_energy_of_free_electrons_eV": 3.65, "least_unscreened_plasma_energy_over_polarisations_eV": 1.46, "polarisation_of_plasmon_and_onset": "in the direction in which the crystal conducts best", "lowest_plasmon_eV": 15.09, "interband_onset_eV": null, "reflectance_percent": {"450 nm": 42, "550 nm": 47, "633 nm": 50, "650 nm": 50}, "permittivity_at_633_nm": {"ε1": -0.68, "ε2": 15}, "interband_ε2": {"0.5 eV": 62, "0.75 eV": 30, "1 eV": 17, "1.25 eV": 17, "1.5 eV": 16, "2 eV": 14, "3 eV": 9.3, "5 eV": 5.2}, "plasmonic_quality_−ε1/ε2_at_633_nm": 0.05, "colour_CIELAB": {"L*": 75, "a*": 0, "b*": 5, "C*": 5}, "sunlight_absorbed_by_an_opaque_piece_percent": 46, "daylight_through_a_10_nm_film_percent": 34, "width_of_hyperbolic_range_eV": 0.4, "absorption_of_a_small_sphere_in_water_um2_per_um3": {"400 to 700 nm": 22, "700 to 1350 nm": 6.7}, "mean_interband_ε2_from_800_to_2500_nm": 25}, "structure": {"cell": {"a": 10.716, "b": 3.771, "c": 6.641, "beta": 118.34}, "sites": [["Ca", "4i", 0.3649, 0, 0.2468], ["Ni", "2a", 0, 0, 0], ["Ni", "4i", 0.1611, 0, 0.4246], ["Si", "4i", 0.3684, 0, 0.7777]], "relaxed_in": "r²SCAN", "starting_structure": "a calculated one from the Alexandria database"}, "ground_state": {"method": "r²SCAN", "program": "dft", "energy_above_hull_meV_per_atom": 52, "magnetic_order": "none"}, "notes_on_the_results": {"notes": ["The free electrons' plasma energy is 3.65 eV (5.0 along b, 3.6 at 46° from c and 1.5 at 18° from a). The plasmon is given for light polarised in the direction in which the crystal conducts best. That polarisation's ε₁ first rises through zero at 2.29 eV, but with an ε₂ of 11 that is too damped to count as a plasmon. The lowest zero that is sharp, or has little loss, is the plasmon at 15.09 eV.", "For light polarised in the direction in which the crystal conducts best, the ε₂ of the transitions between bands is already over 1 at 0.3 eV, the lowest energy that is looked at, so no onset is given. A clear window, in which it stays under 1 just above the plasmon, is looked for only where the plasmon lies under 5 eV.", "At 633 nm, by axis, ε is −3.6 + 10i along b, −0.96 + 19i at 17° from c and 2.5 + 15i at 11° from a. Depending on the polarisation, the reflectance runs from 45 to 54%, a contrast of 9 points.", "The absorption of a small sphere of it in water has no strong, clear peak between 0.5 and 5 eV, but rises to 63 μm² per μm³ by 5 eV. The sphere's plasmon needs ε₁ near −3.5 and a small ε₂.", "From 0.77 eV to 1.17 eV the crystal is hyperbolic: ε₁ is negative for one polarisation and positive for another, and in both larger in size than ε₂. The loss matters least at 1.00 eV, where ε is −38 + 20i along b and 15 + 13i at 24° from a. Its lower end is set by the positive ε₁, and just beyond it ε is 12 + 12i at 22° from a. Its upper end is set by the positive ε₁, and just beyond it ε is 16 + 16i at 29° from a.", "The remaining notes are on the crystal's structure and ground state.", "Another structure of this formula, one built by analogy with a form of Ca₂Ni₃Ge₂, in space group Pmma, lies 43 meV per atom below the crystal."]}, "run_times": {"this_property": ["r²SCAN single point with independent-particle optics (7 atoms, 525 k-points, 103 bands, k·p interpolation between the k-points): 2.9 min on 4 vCPUs (Intel Xeon)."]}}